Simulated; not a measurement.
{"formula": "La5Ag2Au5", "space_group": "C2/m", "property": "electric field gradients and quadrupole couplings", "method": {"name": "r²SCAN", "program": "dft", "known_error": "These runs use's own PAW data, which differ from the ground state's."}, "notes": ["The gradients are for atoms at rest. Vzz is the tensor's principal value of largest size. A coupling is the size of eQVzz/h, for the isotope's tabulated quadrupole moment Q (Stone, IAEA, INDC(NDS)-0833, 2021). A site's number counts its element's sites in the structure's order.", "Spin–orbit coupling is left out, which can move the gradients at and beside Au. In our tests it moved some heavy elements' by next to nothing, and Bi's in Bi₂Se₃ by over half.", "At La1, La2, La3 and Ag, a coarser mesh of k-points may change the gradient by up to a quarter, or by 0.04 × 10²¹ V/m² where it is small."], "caution": "Some of these results are doubtful; see the notes after them.", "values": {"sites": {"La1": {"Vzz_1e21_V_per_m2": 3.87, "asymmetry": 0.26, "isotope": "139La", "quadrupole_coupling_size_MHz": 19.3, "highest_NQR_line_MHz": 4.1}, "La2": {"Vzz_1e21_V_per_m2": 5.94, "asymmetry": 0.87, "isotope": "139La", "quadrupole_coupling_size_MHz": 29.6, "highest_NQR_line_MHz": 5.83}, "La3": {"Vzz_1e21_V_per_m2": 5.79, "asymmetry": 0.29, "isotope": "139La", "quadrupole_coupling_size_MHz": 28.8, "highest_NQR_line_MHz": 6.12}, "Ag": {"Vzz_1e21_V_per_m2": 13.1, "asymmetry": 0.64}, "Au1": {"Vzz_1e21_V_per_m2": -23.5, "asymmetry": 0.0, "Vzz_axis": "at 16° to its shortest bond (to Au)", "isotope": "197Au", "quadrupole_coupling_size_MHz": 311, "highest_NQR_line_MHz": 155}, "Au2": {"Vzz_1e21_V_per_m2": 29.2, "asymmetry": 0.79, "Vzz_axis": "at 87° to its shortest bond (to Ag)", "isotope": "197Au", "quadrupole_coupling_size_MHz": 386, "highest_NQR_line_MHz": 212}, "Au3": {"Vzz_1e21_V_per_m2": -23.8, "asymmetry": 0.23, "Vzz_axis": "at 14° to its shortest bond (to Ag)", "isotope": "197Au", "quadrupole_coupling_size_MHz": 315, "highest_NQR_line_MHz": 159}}}, "structure": {"cell": {"a": 16.669, "b": 4.329, "c": 11.71, "beta": 131.72}, "sites": [["La", "2a", 0, 0, 0], ["La", "4i", 0.0934, 0, 0.4082], ["La", "4i", 0.1984, 0, 0.8176], ["Ag", "4i", 0.36, 0, 0.7374], ["Au", "2d", 0, 0.5, 0.5], ["Au", "4i", 0.2685, 0, 0.3394], ["Au", "4i", 0.4251, 0, 0.1416]], "relaxed_in": "r²SCAN", "starting_structure": "a calculated one from the Alexandria database"}, "ground_state": {"method": "r²SCAN", "program": "dft", "energy_above_hull_meV_per_atom": 66, "magnetic_order": "none"}, "notes_on_the_results": {"notes": ["By Löwdin's projections in the DFT code, Au1's d orbitals hold 9.64 electrons, and dxy + dx²−y² − (dxz + dyz)/2 − dz² is −0.01, with z along the axis of Vzz; Au2's d orbitals hold 9.61 electrons, and dxy + dx²−y² − (dxz + dyz)/2 − dz² is 0.00, with z along the axis of Vzz; Au3's d orbitals hold 9.60 electrons, and dxy + dx²−y² − (dxz + dyz)/2 − dz² is +0.01, with z along the axis of Vzz. These counts move charge from anions to cations, so they compare only between sites with like neighbours, and to about 0.03 electron. A positive imbalance makes Vzz more positive, but uneven p orbitals, which aren't counted, often outweigh it.", "The gradient at Au1, Au2 and Au3 is less sure than the known error says. Those of linear gold(I) were 11 to 38% too small, and those of square-planar gold(III) up to 1.9 mm/s off, most of all where the measured one is near zero.", "Where the asymmetry is near 1, Vzz's sign and axis say little."]}, "run_times": {"this_property": ["r²SCAN single point with electric field gradients (12 atoms, 648 k-points): 67 s on 16 vCPUs (Intel Xeon).", "r²SCAN single point with electric field gradients on a coarser k-mesh as a check (12 atoms, 300 k-points): 2.1 min on 4 vCPUs (Intel Xeon).", "r²SCAN single point (12 atoms, 300 k-points): 44 s on 16 vCPUs (Intel Xeon).", "Together these used 38 vCPU-minutes."]}}